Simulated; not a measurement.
{"formula": "Ca(NH3)(H5BN)2", "space_group": "P2_1/c", "property": "refractive index and optical absorption", "method": {"name": "r²SCAN+rVV10 by independent particles, moved to HSE06's gap, without excitons, local fields, phonons or spin–orbit coupling", "program": "dft", "known_error": "In our tests on 54 crystals with direct gaps over 1.2 eV, it missed the refractive index measured below the gap by 3% on average, while Abbe numbers were about a quarter too high, and absorption near the edge was often only half the measured."}, "notes": ["Local fields would lower the index and the absorption most for light polarised perpendicular to its layers. In our tests on four layered semiconductors, that index less the one within the layers was 0.2 to 0.6 too high, so a large birefringence may be half the real one, and a small one many times too small or of the wrong sign.", "The onsets share the error of HSE06's gap. In our tests on 19 crystals other than halides to which it gave over 6 eV, HSE06 missed the measured gap, mostly an edge of absorption, by 0.65 eV on average, and was usually too narrow.", "Coordinates of k are in the reciprocal axes of the conventional cell.", "The remaining notes are on the crystal's structure and ground state.", "The gap in r²SCAN+rVV10 is typically 20 to 30% too narrow, by our tests."], "values": {"refractive_index_at_long_wavelengths": 1.61, "electronic_permittivity": 2.6, "refractive_index_at_589_nm": 1.63, "refractive_index_at_589_nm_by_polarisation": {"at 15° from c": 1.62, "along b": 1.62, "at 42° from a": 1.64}, "birefringence_at_long_wavelengths": 0.019, "birefringence_at_589_nm": 0.021, "abbe_number": 49, "onset_of_direct_absorption_at_1_per_μm_eV": 6.22, "onset_above_band_gap_eV": 0.18, "onset_of_direct_absorption_at_10_per_μm_eV": 6.91, "direct_absorption_at_589_nm_per_μm": 0, "efficiency_of_an_ideal_solar_cell_0.5_μm_thick_by_direct_absorption_percent": 0.0}, "structure": {"cell": {"a": 10.09, "b": 7.017, "c": 9.876, "beta": 117.35}, "sites": [["Ca", "4e", 0.2076, 0.2217, 0.4002], ["B", "4e", 0.1057, 0.5871, 0.735], ["B", "4e", 0.3483, 0.0973, 0.7325], ["N", "4e", 0.0377, 0.7426, 0.6148], ["N", "4e", 0.2823, 0.5412, 0.5155], ["N", "4e", 0.4209, 0.1115, 0.6244], ["H", "4e", 0.0465, 0.0664, 0.1797], ["H", "4e", 0.0309, 0.7037, 0.5128], ["H", "4e", 0.0971, 0.6341, 0.1439], ["H", "4e", 0.0831, 0.6141, 0.8467], ["H", "4e", 0.2147, 0.152, 0.6669], ["H", "4e", 0.2664, 0.5622, 0.6091], ["H", "4e", 0.2433, 0.5626, 0.7893], ["H", "4e", 0.2312, 0.6523, 0.444], ["H", "4e", 0.3476, 0.5662, 0.2743], ["H", "4e", 0.3934, 0.5601, 0.5511], ["H", "4e", 0.4702, 0.5123, 0.1195], ["H", "4e", 0.4112, 0.2012, 0.846], ["H", "4e", 0.4981, 0.7125, 0.8432]], "relaxed_in": "r²SCAN+rVV10", "starting_structure": "a measured one from the Crystallography Open Database"}, "ground_state": {"method": "r²SCAN+rVV10", "program": "dft", "energy_above_hull_meV_per_atom": 22, "magnetic_order": "none"}, "notes_on_the_results": {"notes": ["Every transition is moved up by 1.03 eV, which makes the least direct gap 6.12 eV, as in HSE06. The band gap in HSE06 is 6.04 eV, and without phonons nothing is absorbed between the two.", "The transition across r²SCAN+rVV10's least direct gap, at the zone-boundary point k = (0.5, 0, 0), is forbidden or nearly so: its Kane energy 2|p|²/m is under 0.01 eV. The first transition at that point whose mean Kane energy is 1 eV or more lies 0.68 eV higher.", "Some polarisation reaches 1 per μm at 6.18 eV, and at 6.29 eV all of them do, a spread of 0.10 eV. The first polarisation lies nearly perpendicular to the bc plane and the last along b, 90° apart.", "Up to 13 eV, the mean ε₂, smoothed, has a peak of 2.9 at 9.2 eV.", "The remaining notes are on the crystal's structure and ground state.", "Its volume ends 9% smaller than in the measured structure from which it began. The calculation leaves out thermal and zero-point expansion."]}, "run_times": {"this_property": ["HSE06 single point with band energies (76 atoms, 12 k-points, bands at 5 k-points): 46 s on 32 vCPUs (AMD EPYC).", "r²SCAN+rVV10 single point with independent-particle optics, 2 runs (76 atoms, 30 k-points): 34 s (1 k-point for the optics, 135 empty bands) and 5.3 min (184 empty bands) on 16 vCPUs (AMD EPYC).", "Together these used 2.0 vCPU-hours."]}}